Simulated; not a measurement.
{"formula": "SrPd2SnSb", "space_group": "P4/nmm", "property": "relaxed structure and formation energy", "method": {"name": "r²SCAN", "program": "dft", "known_error": "On compounds other than oxides and halides in our tests, it missed measured formation enthalpies by 0.06 eV per atom and volumes by 1.6% on average. Its competing phases and elements may have used any of our builds. Put on one zero, their energies agreed within 0.13 meV per atom in nine of ten, but about one magnetic run in fifty ended in another state."}, "notes": ["A learned potential took the relaxation's first steps, and DFT finished it. No distortion of lower symmetry was looked for, except any that an order of spins or orbitals brings, so the crystal may be unstable against one.", "The values with spin–orbit coupling rest on a further run, with no atom moved. All the others leave it out.", "The hull is built from a list of measured and predicted phases of these elements, in the same method. Most of those were relaxed by a learned potential and then loosely by DFT, which in a few left the potential's cell as it was.", "In our tests the cohesive energies of 22 transition metals missed by 0.4 eV per atom on average, and a compound carries its elements' errors in proportion.", "The states at the Fermi level are averaged over about 0.1 eV.", "A label such as Pd1 counts that element's sites, in the structure's order.", "r²SCAN puts grey tin, the reference for Sn, about 0.1 eV per atom too far below white tin, the metal (against the real difference in Mehl et al., arXiv:2010.07168). So a metal's formation energy can be about 0.1 eV too high for each Sn atom, as our fit to measured intermetallics also finds, with a wide scatter. That changes its energy above the hull only where elemental Sn is a competing phase."], "structure": {"origin_choice": 2, "cell": {"a": 4.594, "c": 10.96}, "sites": [["Sr", "2c", 0.25, 0.25, 0.2413], ["Pd", "2a", 0.75, 0.25, 0], ["Pd", "2c", 0.25, 0.25, 0.6309], ["Sn", "2b", 0.75, 0.25, 0.5], ["Sb", "2c", 0.25, 0.25, 0.8722]], "relaxed_in": "r²SCAN", "before_relaxation": {"source": "a calculated one from the Open Quantum Materials Database", "space_group": "P4/nmm", "origin_choice": 2, "cell": {"a": 4.642, "c": 10.907}, "sites": [["Sr", "2c", 0.25, 0.25, 0.2409], ["Pd", "2a", 0.75, 0.25, 0], ["Pd", "2c", 0.25, 0.25, 0.6312], ["Sn", "2b", 0.75, 0.25, 0.5], ["Sb", "2c", 0.25, 0.25, 0.8731]]}}, "values": {"formation_energy_eV_per_atom": -0.815, "energy_above_hull_meV_per_atom": 0, "cohesive_energy_eV_per_atom": 3.98, "band_gap_eV": 0.0, "states_at_fermi_level_per_eV_per_atom": 0.46, "unenhanced_sommerfeld_coefficient_mJ_per_K2_per_mol_of_atoms": 1.09, "density_g_per_cm3": 7.77, "volume_Å3_per_atom": 23.13, "magnetic_order": "none", "formation_energy_with_spin_orbit_eV_per_atom": -0.81, "band_gap_with_spin_orbit_eV": 0.0, "states_at_fermi_level_with_spin_orbit_per_eV_per_atom": 0.46, "dimensions_of_bonding": 3, "is_polar": false, "nearest_neighbours_Å": {"Pd–Sb": 2.64, "Pd–Sn": 2.71, "Sr–Sb": 3.48}, "neighbours": {"Sr": "4 Sb at 3.48 Å, 8 Pd (4 at 3.50 and 4 at 3.54 Å) and 4 Sn at 3.65 Å [1 more Sb at 4.05 Å]", "Pd1": "4 Sb at 2.69 Å, 4 Pd at 3.25 Å and 4 Sr at 3.50 Å", "Pd2": "1 Sb at 2.64 Å, 4 Sn at 2.71 Å and 4 Sr at 3.54 Å", "Sn": "4 Pd at 2.71 Å, 4 Sn at 3.25 Å and 4 Sr at 3.65 Å [distorted cuboctahedron]", "Sb": "5 Pd (1 at 2.64 and 4 at 2.69 Å) and 4 Sr at 3.48 Å [1 more Sr at 4.05 Å]"}, "lowest_mixture_of_other_formulas": [{"formula": "SrPdSb", "space_group": "P-6m2", "share_of_atoms": 0.6, "formation_energy_eV_per_atom": -1.013, "structure_is_by_analogy": true}, {"formula": "PdSn", "space_group": "Pnma", "share_of_atoms": 0.4, "formation_energy_eV_per_atom": -0.503, "structure_is_from": "the Materials Project"}], "energy_above_that_mixture_meV_per_atom": -6}, "notes_on_the_results": {"notes": ["The formation energy is relative to fcc Sr (ferromagnetic in r²SCAN, unlike the real metal; the moments lower that metal by about 8 meV per Sr atom), fcc Pd (ferromagnetic in r²SCAN, unlike the real metal; the moments lower that metal by about 10 meV per Pd atom), grey Sn and rhombohedral Sb.", "Another structure of this formula, one from OQMD in space group P2_1/m, is level with the crystal, and has nearly the same volume.", "No lower state came from starting with parallel or opposed spins."]}, "run_times": {"relaxation_and_ground_state": ["The learned potential PET-MAD, first guess at the structure, which DFT may not use (10 atoms): 13 s on 4 vCPUs (Intel Xeon).", "r²SCAN single point, 7 runs (10 atoms): from 10 s (144 k-points, light settings) to 28 s (144 k-points, spin-polarised, light settings) on 4 vCPUs, summing to 2.0 min.", "r²SCAN single point, 3 runs (20 atoms, 72 k-points, spin-polarised, light settings): 8 to 19 s each on 16 vCPUs (AMD EPYC), summing to 39 s.", "r²SCAN relaxation (10 atoms, 192 k-points, 5 steps): 11 s on 16 vCPUs (AMD EPYC).", "r²SCAN single point with band energies (10 atoms, 196 k-points, bands at 111 k-points): 14 s on 16 vCPUs (AMD EPYC).", "r²SCAN single point with density of states (10 atoms, 147 k-points, 1,176-point k-mesh for the density of states): 7 s on 16 vCPUs (AMD EPYC).", "r²SCAN+SOC single point with density of states (10 atoms, 147 k-points, 1,176-point k-mesh for the density of states): 25 s on 16 vCPUs (AMD EPYC).", "Together these used 35 vCPU-minutes."]}}